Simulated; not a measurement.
{"formula": "Rb2MgPo2", "space_group": "Ibam", "property": "electric field gradients and quadrupole couplings", "method": {"name": "r²SCAN+rVV10", "program": "dft", "known_error": "In our tests on 74 crystals, 83 quadrupole couplings of various elements lay typically 10% from the measured ones, and within 25% four times in five, though small ones can be far off."}, "notes": ["The gradients are for atoms at rest. Vzz is the tensor's principal value of largest size. A coupling is the size of eQVzz/h, for the isotope's tabulated quadrupole moment Q (Stone, IAEA, INDC(NDS)-0833, 2021).", "Spin–orbit coupling is left out, which can move the gradients at and beside Po. In our tests it moved some heavy elements' by next to nothing, and Bi's in Bi₂Se₃ by over half.", "We haven't compared a gradient at Po with measurement, so the known error doesn't cover it.", "The remaining notes are on the crystal's structure and ground state.", "Nearly all the compounds of Po from which the hull is built are copies of like elements' compounds, so a missing competing phase is likelier than usual.", "Without spin–orbit coupling, the gap in r²SCAN+rVV10 of a compound of Pb, Bi or Po can be far wider than the real one, as it is in PbTe and Bi₂Te₃.", "With spin–orbit coupling a gap in r²SCAN+rVV10 is usually too narrow, so it needn't be nearer the real one than the gap without."], "structure": {"cell": {"a": 7.848, "b": 14.974, "c": 7.284}, "sites": [["Rb", "8j", 0.1732, 0.3566, 0], ["Mg", "4a", 0, 0, 0.25], ["Po", "8j", 0.1982, 0.1084, 0]], "relaxed_in": "r²SCAN+rVV10", "starting_structure": "a guess, made by putting other elements into another crystal's structure, with its cell estimated from like compounds, by learned potentials and a fit to DFT's volumes"}, "values": {"sites": {"Rb": {"Vzz_1e21_V_per_m2": -1.64, "asymmetry": 0.33, "isotope": "87Rb", "quadrupole_coupling_size_MHz": 5.28, "highest_NQR_line_MHz": 2.69}, "Mg": {"Vzz_1e21_V_per_m2": -0.28, "asymmetry": 0.38, "Vzz_axis": "along c", "isotope": "25Mg", "quadrupole_coupling_size_MHz": 1.36, "highest_NQR_line_MHz": 0.398}, "Po": {"Vzz_1e21_V_per_m2": -23.7, "asymmetry": 0.33}}}, "ground_state": {"method": "r²SCAN+rVV10", "program": "dft", "energy_above_hull_meV_per_atom": 0, "magnetic_order": "none"}, "run_times": {"this_property": ["r²SCAN+rVV10 single point with electric field gradients (10 atoms, 96 k-points): 42 s on 4 vCPUs (Intel Xeon)."]}}